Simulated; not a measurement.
{"formula": "Ti3V2Si3", "space_group": "P6_3/mcm", "property": "optical response and colour of a metal", "method": {"name": "r²SCAN", "program": "dft", "known_error": "In our tests on 21 metals, its reflectance near 633 nm missed the measured one by 4 percentage points in the median, but by 19 to 28 in copper, TiN and AuAl₂, and in an earlier test by 38 in VN."}, "notes": ["The spectrum is that of independent particles, without local fields or spin–orbit coupling. The free electrons' damping isn't calculated, but taken as 0.1 eV. The transitions between bands are smeared by 0.1 eV, and their lifetimes, which would smooth peaks and dips, are left out.", "A reflectance is a flat surface's at normal incidence, and the colour is that of its mirror reflection in daylight. They and ε are means over polarisations. The film is free-standing and has that mean ε, and the sunlight is AM1.5G. The sphere is far smaller than the wavelength, and a value for a range is a mean over photon energy.", "These are the figures of the magnetic order that is given, and can change much with that order. The plasma energy and colour can be far off if the moments are false.", "The lowest plasmon is taken as the first energy at which ε₁ rises through zero with an ε₂ under 2, or under 5 if that zero is sharp. The strongest peak of energy loss can lie far higher. Over 8 eV ε₁ often grazes zero, so the plasmon can be many eV wide, and another zero could have counted. Its energy hasn't been tested against measurement."], "caution": "The crystal's structure or ground state is in some doubt; see the notes after the results.", "values": {"unscreened_plasma_energy_of_free_electrons_eV": 1.77, "least_unscreened_plasma_energy_over_polarisations_eV": 1.53, "polarisation_of_plasmon_and_onset": "along c", "lowest_plasmon_eV": 19.09, "interband_onset_eV": null, "reflectance_percent": {"450 nm": 50, "550 nm": 52, "633 nm": 58, "650 nm": 59}, "permittivity_at_633_nm": {"ε1": -1.7, "ε2": 24}, "interband_ε2": {"0.5 eV": 48, "0.75 eV": 36, "1 eV": 36, "1.25 eV": 35, "1.5 eV": 32, "2 eV": 23, "3 eV": 14, "5 eV": 8.4}, "plasmonic_quality_−ε1/ε2_at_633_nm": 0.07, "colour_CIELAB": {"L*": 78, "a*": 3, "b*": 3, "C*": 4}, "sunlight_absorbed_by_an_opaque_piece_percent": 44, "daylight_through_a_10_nm_film_percent": 23, "width_of_hyperbolic_range_eV": 0.0, "absorption_of_a_small_sphere_in_water_um2_per_um3": {"400 to 700 nm": 14, "700 to 1350 nm": 3.6}, "mean_interband_ε2_from_800_to_2500_nm": 36}, "structure": {"cell": {"a": 7.318, "c": 4.929}, "sites": [["Ti", "6g", 0.2461, 0, 0.25], ["V", "4d", "1/3", "2/3", 0], ["Si", "6g", 0.6016, 0, 0.25]], "relaxed_in": "r²SCAN", "starting_structure": "a calculated one from the Materials Project"}, "ground_state": {"method": "r²SCAN", "program": "dft", "energy_above_hull_meV_per_atom": 0, "magnetic_order": "antiferromagnetic"}, "notes_on_the_results": {"notes": ["The free electrons' plasma energy is 1.77 eV (1.5 across c and 2.2 along c). The plasmon is given for light polarised along c, where the crystal conducts best. That polarisation's ε₁ first rises through zero at 0.27 eV, but with an ε₂ of 99 that is too damped to count as a plasmon. The lowest zero that is sharp, or has little loss, is the plasmon at 19.09 eV.", "Up to 8 eV, the mean ε₂ of the transitions between bands has a local peak of 11 at 7.4 eV. For light polarised along c, the ε₂ of the transitions between bands is already over 1 at 0.3 eV, the lowest energy that is looked at, so no onset is given. A clear window, in which it stays under 1 just above the plasmon, is looked for only where the plasmon lies under 5 eV.", "At 633 nm, depending on the polarisation, it reflects 57% across c and 61% along c, a contrast of 4 points.", "The absorption of a small sphere of it in water has no strong, clear peak between 0.5 and 5 eV, but rises to 54 μm² per μm³ by 5 eV. The sphere's plasmon needs ε₁ near −3.5 and a small ε₂.", "From 2.10 eV to 5.08 eV, ε₁ is negative for one polarisation and positive for another, and that is the widest of several such stretches. But to count as hyperbolic it has to be larger in size than ε₂ in both, and no such range is 0.05 eV wide. Within that stretch it comes nearest at 2.92 eV, where ε is 2.2 + 14i across c and −3.4 + 15i along c.", "The remaining notes are on the crystal's structure and ground state.", "Only some starts reach its moments, and DFT often gives such a metal moments that the real one lacks, so this one's may not be real."]}, "run_times": {"this_property": ["r²SCAN single point with independent-particle optics (16 atoms, 490 k-points, 196 bands, k·p interpolation between the k-points, spin-polarised): 1.8 min on 16 vCPUs (AMD EPYC)."]}}